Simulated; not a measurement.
{"formula": "YGaO3", "space_group": "Pnma", "property": "point defect", "of": {"defect": "interstitial O"}, "method": {"name": "r²SCAN supercell at one k-point, searched from several starting structures in PBEsol, relaxed in VASP, given its energies by single points in our DFT code, corrected for its size, and set against HSE06's band edges", "program": "VASP 6.6.1 for the supercells' structures, with our DFT code for their energies, our DFT code for the band edges and the permittivity, and pydefect 0.10.1 for the correction", "known_error": "This sort of defect wasn't checked systematically, but donors' levels deeper than 0.1 eV were 0.4 eV from measured ones on average, and anion vacancies' 0.6 eV; formation energies were 0.5 eV off for Schottky and Frenkel pairs, nearly all in halides, and a like calculation of neutral oxygen vacancies was 0.8 eV off. All those tests but the oxygen vacancies' had VASP's energies for the supercells, and not our DFT code's. The cells weren't relaxed again in our DFT code, which would usually change the energies only slightly. A capture's relaxation and emission peak are more sensitive to that."}, "notes": ["Charges from +2 to −2 were calculated, in a supercell of 80 atoms whose images lie 10.5 Å apart. There, at one mean-value k-point, away from Γ, VASP relaxed 16 defect structures with PBEsol, and then, with r²SCAN, the best at each charge that the defect held. A relaxation stops, often at its first step in the second functional, once it is predicted to gain under 4 meV more in the first or 8 meV in the second, and that gain is counted. One that runs out of steps may have up to 50 meV left. The size correction (after Kumagai and Oba) uses a static permittivity of 17.5 to 19.9 by axis.", "The remaining notes are on the crystal's structure and ground state.", "The gap in r²SCAN is typically 20 to 30% too narrow, by our tests."], "caution": "Some of these results are doubtful; see the notes after them.", "values": {"host_band_gap_eV": 5.82, "stable_charges": [2, 1, 0, -2], "transition_levels": [{"charges": "+2/+1", "above_valence_band_eV": 0.48, "below_conduction_band_eV": 5.34}, {"charges": "+1/0", "above_valence_band_eV": 1.18, "below_conduction_band_eV": 4.63}, {"charges": "0/-2", "above_valence_band_eV": 3.52, "below_conduction_band_eV": 2.3}], "formation_energy_with_fermi_level_at_valence_band_top_eV": {"+2": 1.8, "+1": 2.28, "0": 3.46, "-1": 7.25, "-2": 10.5}, "formation_energy_with_fermi_level_in_mid_gap_eV": 3.46, "growth_for_these_energies": {"favours_the_defect": "most", "chemical_potentials_from_elements_at_0_K_eV": {"O": -1.1}, "in_equilibrium_with": ["the phases into which the crystal would decompose, in its place", "O₂ gas at 1000 K and 1 bar"]}, "opposite_growth": {"chemical_potentials_from_elements_at_0_K_eV": {"O": -3.65}, "in_equilibrium_with": ["the phases into which the crystal would decompose, in its place", "elemental Ga", "solid Y₂O₃ from the Materials Project"], "adds_to_formation_energy_eV": 2.55}, "unpaired_electrons": {"+2": 0, "+1": 1, "0": 0, "-2": 0}, "capture_of_a_carrier": {"charge_before": -2, "captures": "hole", "zero_phonon_line_eV": 3.25, "relaxation_energy_eV": 1.61, "mean_phonon_energy_meV": null, "huang_rhys_factor": null, "classical_barrier_to_nonradiative_capture_eV": null, "emission_peak_if_radiative_eV": 1.64, "emission_width_at_300_K_eV": 0.73}}, "structure": {"cell": {"a": 5.536, "b": 7.545, "c": 5.256}, "sites": [["Y", "4c", 0.0671, 0.25, 0.4821], ["Ga", "4a", 0, 0, 0], ["O", "4c", 0.4651, 0.25, 0.6057], ["O", "8d", 0.197, 0.5543, 0.6952]], "relaxed_in": "r²SCAN", "starting_structure": "a calculated one from the Materials Cloud three-dimensional crystals database, as copied in the data set Massive Atomic Diversity"}, "ground_state": {"method": "r²SCAN", "program": "our DFT code", "energy_above_hull_meV_per_atom": 31, "magnetic_order": "none"}, "notes_on_the_results": {"notes": ["Aligned by the mean electrostatic potential, HSE06's valence-band top lies 0.78 eV below r²SCAN's, and its conduction-band bottom 0.24 eV above r²SCAN's, whose gap is 4.80 eV with the supercell's settings. Unless it is said below, a deep level stays put while those edges move, so its depth changes by that edge's shift.", "The formation energies and levels are from single points in our DFT code with r²SCAN, at the same k-point, on the structures that VASP relaxed: the perfect cell's and the defect's at charges of +2, +1, 0, −1 and −2. The elements' energies are our DFT code's too, as the chemical potentials are. The structures, the spins, the orbitals that decide which states count and the relaxation that follows a capture are VASP's. So are r²SCAN's own gap and band edges above, and the energy by which the perfect crystal traps a carrier, which therefore compares only roughly with the energies here.", "The level (0/−2) takes more than one electron at once (negative U), and there the charge −1 lies 0.27 eV higher.", "At a charge of −2, it has 2 Ga at 1.96 to 1.99 Å, 2 Y at 2.11 to 2.19 Å and 3 O at 2.26 Å, and 2 O atoms have moved 0.6 to 0.7 Å away from it. At a charge of 0, it has 1 O at 1.44 Å, and one O atom has moved 0.8 Å away from it. At a charge of +1, with one unpaired electron and 59% of the atoms' spin on two O, it has 1 O at 1.40 Å. At a charge of +2, it has 1 O at 1.38 Å.", "These energies put the crystal 31 meV per atom above its competing phases of other formulas, so it is taken as level with them, which narrows the chemical potentials' range or fixes them. From its element at 0 K, whatever else that would form, it costs 1.10 eV less.", "At a charge of −2 the defect can capture a hole from the valence-band top, which frees 3.25 eV. The atoms then rearrange, by 18.7 amu^½ Å in mass-weighted distance, and give 1.61 eV to phonons, so the emission peaks at 1.64 eV. Of that relaxation, 0.36 eV is the correction for the cell's size, mostly for the ions' polarisation beyond it. The motion and its forces are only those within the cell. An atom moves by 1.5 Å or more, so that distance is too long if a like site lies nearer. By the forces that set off that motion, the phonons' mean energy is 37 meV, and so the Huang–Rhys factor is 44. That makes the band 0.57 eV wide at half its height in the cold, and 0.73 eV at 300 K. The two states' parabolas cross 0.41 eV up, which is the classical barrier to capture without light. Any error in HSE06's gap passes into these energies. This capture is at the level (−1/−2), 3.25 eV above the valence-band top and 2.57 eV below the conduction-band bottom. That isn't among the levels above, since the state at a charge of −1 misses being stable by 0.27 eV where it comes nearest. In that state, with one unpaired electron and 82% of the atoms' spin on two O, it has 3 O at 1.96 to 2.38 Å, 1 Ga at 2.05 Å and 2 Y at 2.10 to 2.14 Å, and one O atom has moved 1.0 Å away from it. One pair of parabolas doesn't describe so long a move, so the phonons' energy, the Huang–Rhys factor and the barrier can't be trusted. The hole is taken from its band's edge, though by this method it first traps itself in this crystal, by 0.55 eV, which would lower the zero-phonon line by as much. In our tests in GaN, this method's emission peaks were 0.15 to 0.9 eV too low.", "O₂ is taken as no richer than at 1000 K and 1 bar, and all else is at 0 K. With the Fermi level less than 0.57 eV below the conduction-band bottom its energy is below zero, so it would form until it had pushed the Fermi level back.", "The level (+2/+1) lies inside r²SCAN's own valence band, and would leave the gap if it moved with that edge to HSE06's. By this method, the last hole at a charge of +2 is bound hardly more deeply, if at all, than one that traps itself in the perfect crystal, which gains 0.55 eV with its self-interaction avoided. So it may belong or pass to the host, and that charge may not be stable. Each charge's spin was chosen in PBEsol, at a k-point that splits degenerate levels, so a higher one may be the true one. Only its likeliest places were calculated, so a lower one may have been missed. Only the nearest neighbours are listed, so longer bonds may be left out. HSE06 often makes so wide a gap too narrow, by a few tenths of an eV or, in the widest, by over 2 eV, so levels may lie further from one edge or both than is given, and one just inside the true gap may be missed. The edges' error also passes into the formation energies of charged states, and of those with a shallow or localised carrier."]}, "run_times": {"this_property": ["Our DFT code, r²SCAN single point, 7 runs: from 10 s (20 atoms, 54 k-points) to 58 s (81 atoms, 1 k-point, spin-polarised, charged cell) on 4 vCPUs, summing to 3.6 min.", "Our DFT code, HSE06 single point with band energies (20 atoms, 24 k-points, bands at 2 k-points): 43 s on 16 vCPUs (AMD EPYC).", "Our DFT code, r²SCAN single point with band energies (20 atoms, 96 k-points, bands at 4 k-points): 16 s on 4 vCPUs (AMD EPYC).", "Our DFT code, r²SCAN DFPT Γ-point phonons, permittivity and Born charges with their ground state (20 atoms, 54 k-points, further k-points of its own for the field's response): 30 s on 16 vCPUs (AMD EPYC).", "pydefect, finite-size charge corrections, 17 runs: 2 to 3 s each on 4 vCPUs (AMD EPYC), summing to 46 s.", "Its runs, timed or not, include those on the perfect crystal, and any on an element, but not those behind its hull of competing phases."]}}